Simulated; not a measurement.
{"formula": "Y3Pd2Al9", "space_group": "Immm", "property": "orbital make-up of the electronic states", "method": {"name": "r²SCAN, with Löwdin's projections of the states", "program": "our DFT code", "known_error": "In our tests on 61 crystals, our DFT code and VASP agreed within 0.05 eV on a centre and 1 point on a share nine times in ten, but another choice of orbitals often changes a share by 10 to 60% of itself, and typically moves a centre by 0.1 eV, or by 0.3 for an early metal's d and 0.7 for a metal's p."}, "notes": ["Our DFT code projects the states on free atoms' orbitals, made orthogonal by Löwdin's method, and our own script averages over energy, so counts and shares are approximate.", "A shell's centre is the mean energy of the middle 80% of its filled states, over all its element's atoms, and its marks are the means around their 10% and 90% points. Its count includes its share of the bonds, so a formally empty shell has one too.", "Energies are from the Fermi level, and states are counted down to −12 eV, or −17 for Y 4d and Al 3p. A shell may have gaps between its marks, so its centre is a mean and needn't be a level. Weight in a distant band can pull a mark far out, and the centre too.", "Densities of states are of both spins, and are converged to about 5%, except beside narrow peaks and in dips. Those at the Fermi level are averaged over about 0.1 eV, so beside a steep edge they take in its tail.", "The rest of the states lies in shells that aren't named, such as most elements' outer s, or in no orbital, as between the atoms. Most metals' empty p shells aren't projected on, so their neighbours' counts and shares take in part of that weight.", "The d shell of Y is wide enough to take in part of the neighbours' states, so its weight in the filled states and at the Fermi level can be too high."], "values": {"filled_shells": {"Y 4d": {"electrons_per_atom": 2.2, "centre_eV": -2.34, "lower_mark_eV": -6.2, "upper_mark_eV": -0.4}, "Pd 4d": {"electrons_per_atom": 9.3, "centre_eV": -4.1, "lower_mark_eV": -5.4, "upper_mark_eV": -2.4}, "Al 3p": {"electrons_per_atom": 2.2, "centre_eV": -3.3, "lower_mark_eV": -7.1, "upper_mark_eV": -0.9}}, "states_at_the_fermi_level_per_eV_per_atom": 0.31, "mean_states_per_eV_per_atom_in_ranges_from_the_fermi_level": {"−1.5 to 0 eV": 0.4, "−0.3 to 0 eV": 0.27, "0 to 0.3 eV": 0.33, "0 to 1.5 eV": 0.36}, "shares_at_the_fermi_level_percent": {"Y 4d": 43, "Al 3p": 33, "Pd 4d": 8, "the rest": 16}, "states_at_the_fermi_level_per_eV_per_atom_of_its_element": {"Y 4d": 0.61, "Pd 4d": 0.17, "Al 3p": 0.16}}, "structure": {"cell": {"a": 4.292, "b": 9.796, "c": 12.402}, "sites": [["Y", "2a", 0, 0, 0], ["Y", "4i", 0, 0, 0.3028], ["Pd", "4h", 0, 0.1983, 0.5], ["Al", "2d", 0.5, 0, 0.5], ["Al", "8l", 0, 0.282, 0.1297], ["Al", "8l", 0, 0.3659, 0.3437]], "relaxed_in": "r²SCAN", "starting_structure": "a calculated one from the Alexandria database"}, "ground_state": {"method": "r²SCAN", "program": "our DFT code", "energy_above_hull_meV_per_atom": 26, "magnetic_order": "none"}, "notes_on_the_results": {"notes": ["Within 1.5 eV of the Fermi level the density of states, per eV and atom and averaged over about 0.1 eV, is highest (0.56) at −1.30 eV. Within 1.5 eV of the Fermi level it is lowest (0.26) at −0.25 eV."]}, "run_times": {"this_property": ["Our DFT code, r²SCAN single point with density of states (14 atoms, 9×9×9 k-mesh, 17×17×17 k-mesh for the density of states): 93 s on 16 vCPUs (AMD EPYC)."]}}